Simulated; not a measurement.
{"formula": "Mg2Sn3O8", "space_group": "P6_3mc", "property": "surface energy and band edges", "of": {"face": "(1 1 -2 0)", "termination": "O, with half a plane of Sn2O2 at 0.17 Å and Mg2SnO4 at 1.73 Å beneath it as cut"}, "method": {"name": "r²SCAN on a slab, with HSE06 for the band edges that are marked so", "program": "dft", "known_error": "In our tests on ten faces, ionisation energies were on average 0.4 eV off in HSE06 and 0.8 in r²SCAN, and up to 1.1 and 1.7 too low (MgO), and seven faces' affinities 0.3 and 0.4 eV off on average, and up to 0.9 and 1.2; the surface energy is untested."}, "notes": ["The band edges are the crystal's own, and leave out the face's states in the gap.", "The cut isn't flat, but goes round some atoms.", "The cut breaks 11.9 Sn–O (2.09 to 2.14 Å) and 7.9 Mg–O (2.06 to 2.19 Å) bonds per nm², for the two new faces together.", "The slab is bare and stoichiometric. A learned potential (PET-OMat) chose its cut and starting positions, from which r²SCAN relaxed it, with its middle held. A reconstruction may have been missed.", "The values leave out spin–orbit coupling.", "The remaining notes are on the crystal's structure and ground state.", "The gap in r²SCAN is typically 20 to 30% too narrow, by our tests."], "caution": "The crystal's structure or ground state is in some doubt; see the notes after the results.", "structure": {"cell": {"a": 6.245, "c": 9.33}, "sites": [["Mg", "2b", "1/3", "2/3", 0], ["Mg", "2b", "1/3", "2/3", 0.3733], ["Sn", "6c", 0.1644, 0.8356, 0.6597], ["O", "2a", 0, 0, 0.0455], ["O", "2b", "1/3", "2/3", 0.7798], ["O", "6c", 0.1692, 0.8308, 0.2618], ["O", "6c", 0.4817, 0.5183, 0.5326]], "relaxed_in": "r²SCAN", "starting_structure": "a calculated one from the Materials Project", "slab": {"atoms": 156, "thickness_A": 18.7, "surface_cell": {"a": 9.33, "b": 10.82, "gamma": 90.0}}}, "values": {"surface_energy_J_per_m2": 1.61, "ionisation_energy_eV": 6.96, "electron_affinity_eV": 4.08, "ionisation_energy_hse06_eV": 7.77, "electron_affinity_hse06_eV": 3.8, "gap_at_face_eV": 2.34, "filled_surface_states_above_valence_top_eV": 0.16, "empty_surface_states_below_conduction_bottom_eV": 0.38, "tensile_surface_stress_averaged_over_directions_N_per_m": 0.2, "outer_atoms_move_out_from_slab_middle_A": {"O": -0.01}}, "ground_state": {"method": "r²SCAN", "program": "dft", "energy_above_hull_meV_per_atom": 67, "magnetic_order": "none"}, "notes_on_the_results": {"notes": ["The remaining notes are on the crystal's structure and ground state.", "Learned potentials relaxed some other structures of this formula and put them higher, and DFT didn't calculate them, so one may still be lower."]}, "run_times": {"this_property": ["The learned potential PET-OMat, first guess at the structure, which DFT may not use (26 atoms): 8 s on 4 vCPUs (Intel Xeon).", "The learned potential PET-OMat, screening and relaxations of candidate slabs, 7 runs: from 10 s (at most 128 atoms) to 5.2 min (at most 200 atoms, 1 face) on 16 vCPUs, summing to 20 min.", "r²SCAN single point, 13 runs: from 14 s (26 atoms, 72 k-points) to 8.4 min (156 atoms, 27 k-points, cell with vacuum) on 16 vCPUs (AMD EPYC), summing to 28 min.", "r²SCAN single point, 4 runs (26 atoms): from 9 s (48 k-points) to 29 s (72 k-points) on 4 vCPUs (AMD EPYC), summing to 85 s.", "r²SCAN single point, 2 runs (26 atoms): 2.1 min (567 k-points) and 5.5 min (684 k-points) on 4 vCPUs (Intel Xeon).", "r²SCAN single point (26 atoms, 675 k-points): 7 s on one H100 GPU.", "r²SCAN relaxation in a fixed cell, 4 runs (cell with vacuum): from 48 s (104 atoms, 4 k-points, 5 steps) to 1.9 min (234 atoms, 2 k-points, 5 steps) on 16 vCPUs (AMD EPYC), summing to 5.8 min.", "r²SCAN single point with band energies, 2 runs (6 k-points, bands at 12 k-points, cell with vacuum): 3.0 min (156 atoms) and 8.9 min (234 atoms) on 16 vCPUs (AMD EPYC).", "r²SCAN single point with band energies (26 atoms, 48 k-points, bands at 1 k-point): 10 s on 4 vCPUs (AMD EPYC).", "HSE06 single point (26 atoms, 48 k-points): 35 s on 16 vCPUs (AMD EPYC).", "HSE06 single point, 2 runs (cell with vacuum): 3.3 min (104 atoms, 4 k-points) and 3.9 min (156 atoms, 2 k-points) on 16 vCPUs (AMD EPYC).", "Together these used 20 vCPU-hours and 7 s of an H100.", "These runs were for 5 cuts of its faces together."]}}